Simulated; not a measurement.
{"formula": "Ti3Ni2Cu", "space_group": "Cmmm", "property": "magnetic ordering temperature, exchange couplings and magnons", "method": {"name": "r²SCAN linear response, with a classical Monte Carlo", "program": "The DFT code and UppASD 6.0.2"}, "notes": ["The spins are turned slightly, with all the electrons free to relax, and the energy is mapped on E = −Σ J e·e over pairs of unit vectors, so a positive J favours parallel spins.", "The response is on a k-mesh of 560 points, with 132 empty bands and a smearing of 0.1 eV.", "The Curie–Weiss temperature is much rougher than an ordering temperature, and can have the wrong sign where couplings compete.", "A coupling's neighbours are the number of such pairs that an atom of its first site has, on average.", "An element's sites are numbered as they come in the structure.", "The remaining notes are on the crystal's structure and ground state.", "r²SCAN can give a metal moments that are too large, or that the real one lacks, and can choose the wrong order."], "caution": "Some of these results are doubtful; see the notes after them.", "structure": {"cell": {"a": 4.226, "b": 12.886, "c": 3.025}, "sites": [["Ti", "2a", 0, 0, 0], ["Ti", "4i", 0, 0.3255, 0], ["Ni", "4j", 0, 0.1503, 0.5], ["Cu", "2c", 0.5, 0, 0.5]], "relaxed_in": "r²SCAN", "starting_structure": "a calculated one from the Alexandria database"}, "values": {"neel_temperature_K": 122, "mean_field_temperature_K": 328, "curie_weiss_temperature_K": 312, "model_keeps_the_order": true, "magnon_bandwidth_meV": 341, "fastest_magnon_speed_km_per_s": 5.3, "mean_spins_with_what_they_induce_μB": {"Ti2": 0.98}, "chief_couplings": [{"pair": "Ti2–Ti2", "distance_Å": 2.87, "neighbours": 2, "spins": "parallel", "J_meV": 28.3}, {"pair": "Ti2–Ti2", "distance_Å": 3.03, "neighbours": 2, "spins": "parallel", "J_meV": 12.3}, {"pair": "Ti2–Ti2", "distance_Å": 4.17, "neighbours": 4, "spins": "parallel", "J_meV": 2.1}, {"pair": "Ti2–Ti2", "distance_Å": 4.23, "neighbours": 2, "spins": "parallel", "J_meV": 1.0}, {"pair": "Ti2–Ti2", "distance_Å": 5.2, "neighbours": 4, "spins": "parallel", "J_meV": 1.9}, {"pair": "Ti2–Ti2", "distance_Å": 6.17, "neighbours": 2, "spins": "opposed", "J_meV": 1.7}, {"pair": "Ti2–Ti2", "distance_Å": 7.29, "neighbours": 4, "spins": "parallel", "J_meV": -1.3}, {"pair": "Ti2–Ti2", "distance_Å": 7.43, "neighbours": 8, "spins": "opposed", "J_meV": -0.6}]}, "ground_state": {"method": "r²SCAN", "program": "dft", "energy_above_hull_meV_per_atom": 74, "magnetic_order": "antiferromagnetic", "kind_of_order_is_decided_in_this_method": false}, "notes_on_the_results": {"notes": ["In this calculation it is a metal. The moment on Ni (0.17 μB) counts as induced, and not as a spin.", "All of one atom's couplings add up to: Ti2 +84.9 meV. In such a sum each counts as positive where it favours this order. The model fades them out between 7 and 14 Å, and each sum is of the faded ones, though the chief couplings are given whole. In the model, parallel spins lie 2.2 meV per spin above this order, with the structure held.", "In the model this order is stable against every small turn, so no spiral, canting or other order lies lower.", "In one direction its order has next to no stiffness, since its layers or chains are hardly coupled or since couplings cancel, and a lone layer or chain of such spins never quite orders. So the Monte Carlo's figure is only an estimate: the temperature at which the order spreads across the finite sample that was simulated, or across one of its layers. Whether and where the real crystal orders would depend on its anisotropy and on quantum fluctuations, which are left out.", "The magnons are from linear spin-wave theory without anisotropy. The long waves' speed in the slowest direction couldn't be settled. The higher magnons would be broadened by the electrons' spin flips. The model holds these small moments at a fixed size, so its magnons may be far off.", "Moments this small change their size as they turn, which the model leaves out, so the temperatures may be wrong by a factor of two or more.", "The remaining notes are on the crystal's structure and ground state.", "The magnetic order is undecided, since the lowest states are too close to rank with confidence."]}, "run_times": {"this_property": ["r²SCAN single point (12 atoms, 112 k-points, spin-polarised, light settings): 25 s on 4 vCPUs (Intel Xeon).", "r²SCAN single point with exchange couplings (12 atoms, 560 k-points, spin-polarised): 85 min on 16 vCPUs (Intel Xeon).", "UppASD, classical Heisenberg Monte Carlo temperature scan with the model's ground state and spin waves (4 spins and 576 couplings per cell, supercells of some thousands of spins): 27 s on 16 vCPUs (AMD EPYC).", "Together these used 23 vCPU-hours."]}}